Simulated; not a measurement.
{"formula": "RbI2Br4", "space_group": "Fddd", "property": "electric field gradients and quadrupole couplings", "method": {"name": "r²SCAN+rVV10", "program": "dft", "known_error": "In our tests on 74 crystals, 83 quadrupole couplings of various elements lay typically 10% from the measured ones, and within 25% four times in five, though small ones can be far off."}, "notes": ["The gradients are for atoms at rest. Vzz is the tensor's principal value of largest size. A coupling is the size of eQVzz/h, for the isotope's tabulated quadrupole moment Q (Stone, IAEA, INDC(NDS)-0833, 2021).", "Spin–orbit coupling is left out, which can move the gradients at and beside I. In our tests it moved some heavy elements' by next to nothing, and Bi's in Bi₂Se₃ by over half.", "The remaining notes are on the crystal's structure and ground state.", "The crystal's relaxation began in space group C2/c with 14 atoms in the primitive cell, and ended within 0.03 Å of the higher symmetry of space group Fddd."], "caution": "Some of these results are doubtful; see the notes after them.", "values": {"sites": {"Rb": {"Vzz_1e21_V_per_m2": -2.99, "asymmetry": 0.1, "isotope": "87Rb", "quadrupole_coupling_size_MHz": 9.64, "highest_NQR_line_MHz": 4.83}, "I": {"Vzz_1e21_V_per_m2": 146, "asymmetry": 0.44, "isotope": "127I", "quadrupole_coupling_size_MHz": 2426, "highest_NQR_line_MHz": 703}, "Br": {"Vzz_1e21_V_per_m2": 41.3, "asymmetry": 0.57, "Vzz_axis": "towards a neighbouring I", "isotope": "79Br", "quadrupole_coupling_size_MHz": 308, "highest_NQR_line_MHz": 162}}}, "structure": {"origin_choice": 2, "cell": {"a": 8.326, "b": 15.921, "c": 17.15}, "sites": [["Rb", "8a", 0.125, 0.125, 0.125], ["I", "16d", 0.5, 0.5, 0.5], ["Br", "32h", 0.0576, 0.0053, 0.2932]], "relaxed_in": "r²SCAN+rVV10", "starting_structure": "a calculated one from the Alexandria database"}, "ground_state": {"method": "r²SCAN+rVV10", "program": "dft", "energy_above_hull_meV_per_atom": 100, "magnetic_order": "none"}, "notes_on_the_results": {"notes": ["By Löwdin's projections, Br's p orbital along the axis of Vzz holds 1.52 electrons, and the two across it 1.91 each on average. These counts move charge from anions to cations, so they compare only between sites with like neighbours, and to about 0.03 electron. In our tests such counts followed large changes of a gradient, but not always those of about 10%.", "At Rb and I, a coarser mesh of k-points may change the gradient by up to a quarter, or by 0.04 × 10²¹ V/m² where it is small.", "The remaining notes are on the crystal's structure and ground state.", "In our runs, under 1% of the halogen-rich crystals that began from a measured structure were metals without moments. So the real crystal may distort, split its valences or take moments, and have a gap, though HSE06 seldom opened one in such a metal's own structure."]}, "run_times": {"this_property": ["r²SCAN+rVV10 single point with electric field gradients, 2 runs (14 atoms): 33 s (192 k-points) and 46 s (420 k-points) on 16 vCPUs (Intel Xeon).", "r²SCAN+rVV10 single point (14 atoms, 192 k-points): 41 s on 16 vCPUs (Intel Xeon).", "Together these used 32 vCPU-minutes."]}}